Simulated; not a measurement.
{"formula": "NiCuAu", "space_group": "Cmcm", "property": "Mössbauer parameters", "of": {"nucleus": "197Au"}, "method": {"name": "r²SCAN", "program": "dft", "known_error": "Those of linear gold(I) were 11 to 38% too small, and those of square-planar gold(III) up to 1.9 mm/s off, most of all where the measured one is near zero. These runs use the DFT code's usual PAW data, as the ground state did."}, "notes": ["The hyperfine field rests on the calculated magnetic order, leaves out its orbital and dipolar parts, which can be as large, and isn't given as a value. It has hardly been tested at this nucleus, and may be several times off.", "Spin–orbit coupling is left out, which can move the gradients at and beside Au. In our tests it moved some heavy elements' by next to nothing, and Bi's in Bi₂Se₃ by over half.", "The gradients are those of the magnetic state, whose order, uneven filling of the orbitals or slight distortion can give a site a gradient or an asymmetry that the structure's symmetry forbids."], "caution": "The crystal's structure or ground state is in some doubt; see the notes after the results.", "structure": {"cell": {"a": 3.654, "b": 11.413, "c": 3.788}, "sites": [["Ni", "4c", 0, 0.2481, 0.25], ["Cu", "4c", 0, 0.5932, 0.25], ["Au", "4c", 0, 0.9097, 0.25]], "relaxed_in": "r²SCAN", "starting_structure": "a calculated one from the Alexandria database"}, "values": {"sites": {"Au": {"isomer_shift_mm_per_s": null, "quadrupole_splitting_mm_per_s": 0.54, "Vzz_1e21_V_per_m2": 5.03, "asymmetry": 0.36, "Vzz_axis": "along a", "contact_hyperfine_field_T": null}}}, "ground_state": {"method": "r²SCAN", "program": "dft", "energy_above_hull_meV_per_atom": 87, "magnetic_order": "ferromagnetic", "kind_of_order_is_decided_in_this_method": false}, "notes_on_the_results": {"notes": ["The parameters are for atoms at rest. Velocities are for the γ ray of 77.3 keV. The splitting has the sign of eQVzz, for the ground level's tabulated quadrupole moment Q of +547 mb (Stone, IAEA, INDC(NDS)-0833, 2021).", "At Au the isomer shift comes out as +2.37 mm/s.", "At Au the calculation gives a contact hyperfine field of −2.2 T, counted as positive along the crystal's net spin moment.", "By Löwdin's projections in the DFT code, Au's d orbitals hold 9.72 electrons, and dxy + dx²−y² − (dxz + dyz)/2 − dz² is −0.01, with z along the axis of Vzz. These counts move charge from anions to cations, so they compare only between sites with like neighbours, and to about 0.03 electron. A positive imbalance makes Vzz more positive, but uneven p orbitals, which aren't counted, often outweigh it.", "The isomer shift is against a source in Pt, from the density at the nucleus by a straight line that is fitted to the measured shifts of 12 sites. It misses those by nearly a fifth of their range, so the shift isn't given as a value.", "The remaining notes are on the crystal's structure and ground state.", "The magnetic order is undecided, since the lowest states are too close to rank with confidence. DFT often gives a metal weak moments that the real one lacks, so this one's may not be real."]}, "run_times": {"this_property": ["r²SCAN single point with electric field gradients (6 atoms, 4,992 k-points, spin-polarised): 63 s on 16 vCPUs (Intel Xeon).", "r²SCAN single point with electric field gradients on a coarser k-mesh as a check (6 atoms, 2,304 k-points, spin-polarised): 69 s on 16 vCPUs (Intel Xeon).", "r²SCAN single point (6 atoms, 1,344 k-points, spin-polarised): 43 s on 16 vCPUs (AMD EPYC).", "Together these used 47 vCPU-minutes."]}}